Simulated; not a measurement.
{"formula": "InSbS3", "space_group": "Pnma", "property": "point defect", "of": {"defect": "Mg on In's site"}, "method": {"name": "r²SCAN+rVV10 supercell at one k-point, searched from several starting structures in PBEsol, corrected for its size, and set against HSE06's band edges, with the energies of the states that are stable or nearly so from a larger supercell of 120 atoms", "program": "VASP 6.6.1, with our DFT code for the band edges and the permittivity, and pydefect 0.10.1 for the correction", "known_error": "Twenty-four acceptors' levels were 0.26 eV from measured ones on average, and mostly too deep; formation energies were 0.5 eV off for Schottky and Frenkel pairs, nearly all in halides, and a like calculation of neutral oxygen vacancies was 0.8 eV off; those tests had no larger supercell, with which 21 acceptors' error fell from 0.22 to 0.16 eV."}, "notes": ["Charges from +3 to −1 were calculated, in a supercell of 60 atoms whose images lie 10.1 Å apart. There, at one mean-value k-point, away from Γ, VASP relaxed 38 defect structures with PBEsol, and then, with r²SCAN+rVV10, the best at each charge that the defect held. A relaxation stops, often at its first step in the second functional, once it is predicted to gain under 4 meV more in the first or 8 meV in the second, and that gain is counted. One that runs out of steps may have up to 50 meV left. The size correction (after Kumagai and Oba) uses a static permittivity of 16 to 37 by axis.", "This Mg has no valence electron left to give once the defect's charge is −1, so at +3 the further holes are on the host's atoms, some of which may have formed a new bond. Only the nearest neighbours are listed, so longer bonds may be left out.", "The remaining notes are on the crystal's structure and ground state.", "The gap in r²SCAN+rVV10 is typically 20 to 30% too narrow, by our tests."], "caution": "Some of these results are doubtful; see the notes after them.", "structure": {"cell": {"a": 9.325, "b": 3.824, "c": 13.277}, "sites": [["In", "4c", 0.1526, 0.25, 0.0438], ["Sb", "4c", 0.0268, 0.25, 0.6505], ["S", "4c", 0.001, 0.25, 0.8833], ["S", "4c", 0.1587, 0.25, 0.484], ["S", "4c", 0.3094, 0.25, 0.2082]], "relaxed_in": "r²SCAN+rVV10", "starting_structure": "a calculated one from the Materials Project"}, "values": {"host_band_gap_eV": 2.14, "stable_charges": [3, -1], "further_charges_may_be_stable": true, "transition_levels": [{"charges": "+3/-1", "above_valence_band_eV": 0.59, "below_conduction_band_eV": 1.55}], "formation_energy_with_fermi_level_at_valence_band_top_eV": {"+3": -0.9, "+1": 0.4, "-1": 1.46}, "formation_energy_with_fermi_level_in_mid_gap_eV": 0.4, "growth_for_these_energies": {"favours_the_defect": "most", "chemical_potentials_from_elements_at_0_K_eV": {"Mg": -3.41, "In": -1.99}, "in_equilibrium_with": ["solid Sb₂S₃ from the Materials Project", "solid MgS₂ (structure by analogy)", "solid MgIn₂S₄ from the Materials Project"]}}, "ground_state": {"method": "r²SCAN+rVV10", "program": "our DFT code", "energy_above_hull_meV_per_atom": 0, "magnetic_order": "none"}, "notes_on_the_results": {"notes": ["Aligned by the mean electrostatic potential, HSE06's valence-band top lies 0.30 eV below r²SCAN+rVV10's, and its conduction-band bottom 0.21 eV above r²SCAN+rVV10's, whose gap is 1.62 eV with the supercell's settings. These values leave out spin–orbit coupling, which narrows the ground state's gap by 0.03 eV. Unless it is said below, a deep level stays put while those edges move, so its depth changes by that edge's shift.", "With r²SCAN+rVV10, VASP also relaxed the states that are stable or nearly so in a larger supercell, of 120 atoms whose images lie 14.8 Å apart, and corrected them likewise. That changed their energies by −0.15 eV at +3, −0.06 eV at +1, 0.00 eV at 0 with the hole trapped and −0.04 eV at −1. The results include those changes, while the structures, the relaxation that follows a capture and any other state's energy are the first cell's. Counting from the valence-band top, the first cell alone gave (+3/−1) unsettled at 0.56 eV.", "The level (+3/−1) is where those two charges cross, but the charge +2 may be stable between them, since its electron might trap itself in so polar a crystal, and no distortion that would trap it was calculated. Whatever that state's energy, the charges +3 and +1 cross 0.65 eV above the valence-band top and 1.49 eV below the conduction-band bottom. The charge of −1 may not be stable at all, since the state at a charge of +2 may lie lower.", "At a charge of −1, it has 6 S at 2.53 to 2.71 Å, where In had 6 S at 2.56 to 2.72 Å. At a charge of +3, it has 6 S at 2.46 to 3.00 Å, where In had 6 S at 2.56 to 2.72 Å, and lies 0.3 Å off the site, and one S atom has moved 2.0 Å off its site.", "At a charge of +1 it or the atoms near it can rearrange, but the best such structure that was found misses being stable by 0.12 eV where it comes nearest: it has 6 S at 2.51 to 2.62 Å, where In had 6 S at 2.56 to 2.72 Å, and lies 0.5 Å off the site, and 2 S atoms have moved 0.9 Å off their sites.", "The following capture's numbers are only for information, and aren't settled, since one of its two states is never stable. At a charge of 0 the defect can capture an electron from the conduction-band bottom, which frees 1.88 eV. The atoms then move, by 4.7 amu^½ Å in mass-weighted distance, and give 0.64 eV to phonons, so the emission peaks at 1.23 eV. Of that relaxation, 0.13 eV is the correction for the cell's size, mostly for the ions' polarisation beyond it. The motion and its forces are only those within the cell. By the forces that set off that motion, the phonons' mean energy is 25 meV, and so the Huang–Rhys factor is 26. That makes the band 0.30 eV wide at half its height in the cold, and 0.45 eV at 300 K. The two states' parabolas cross 0.59 eV up, which is the classical barrier to capture without light. Any error in HSE06's gap passes into these energies. This capture is at the level (0/−1), 0.26 eV above the valence-band top and 1.88 eV below the conduction-band bottom. That isn't among the levels above, since the state at a charge of 0 misses being stable by 0.33 eV where it comes nearest. In that state the hole traps itself. It is shared by two S, which close from 3.62 to 3.25 Å and hold 38% and 35% of its orbital.", "These further numbers aren't settled. A state at a charge of +2 isn't counted, since this method can't put a further, loosely held hole on the same footing as the trapped first one. If it is counted, then by r²SCAN+rVV10's own states, at +3, +2, +1 and −1, without the trapped one, (+3/−1) lies 0.59 eV above the valence-band top, and the metastable (+3/+2) lies 0.97 eV below the conduction-band bottom.", "With the Fermi level at the valence-band top, the formation energy is 1.21 eV at a charge of 0. By these runs that charge is never stable.", "With the Fermi level less than 0.30 eV above the valence-band top, or less than 0.67 eV below the conduction-band bottom, its energy is below zero, so it would form until it had pushed the Fermi level back.", "The remaining notes are on the crystal's structure and ground state.", "Learned potentials relaxed some other structures of this formula and put them higher, and DFT didn't calculate them, so one may still be lower."]}, "run_times": {"this_property": ["Our DFT code, r²SCAN single point, 2 runs (20 atoms): 11 s (20 k-points) and 27 s (84 k-points) on 4 vCPUs (AMD EPYC).", "Our DFT code, r²SCAN single point with band energies, 2 runs (20 atoms, 20 k-points): 8 s (bands at 24 k-points) and 14 s (bands at 67 k-points) on 16 vCPUs (AMD EPYC).", "Our DFT code, r²SCAN single point with band energies (20 atoms, 48 k-points, bands at 4 k-points): 20 s on 4 vCPUs (AMD EPYC).", "Our DFT code, HSE06 single point with band energies (20 atoms, 24 k-points, bands at 7 k-points): 4.7 min on 16 vCPUs (AMD EPYC).", "Our DFT code, r²SCAN DFPT Γ-point phonons, permittivity and Born charges with their ground state (20 atoms, 36 k-points, further k-points of its own for the field's response): 95 s on 16 vCPUs (AMD EPYC).", "pydefect, finite-size charge corrections, 48 runs: 2 to 5 s each on 4 vCPUs (AMD EPYC), summing to 2.3 min.", "Its runs, timed or not, include those on the perfect crystal, and any on an element, but not those behind its hull of competing phases."]}}